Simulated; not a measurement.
{"formula": "Zn3BeO4", "space_group": "Pmn2_1", "property": "band gap under pressure", "method": {"name": "r²SCAN, from cells of slightly less and more volume with the shape and atoms relaxed, at 0 K", "program": "dft", "known_error": "In our tests of r²SCAN on nine mostly stiff crystals without moments, the gap's dE/d ln V was on average 1.0 eV from the measured one and its dE/dP 7 meV per GPa, though a soft crystal's error per GPa can be many times that."}, "notes": ["The remaining notes are on the crystal's structure and ground state.", "The gap of an oxide of Zn, Cd, In or tetravalent Sn in r²SCAN is often half the real one."], "caution": "The crystal's structure or ground state is in some doubt; see the notes after the results.", "structure": {"cell": {"a": 6.163, "b": 5.35, "c": 5.011}, "sites": [["Zn", "2a", 0, 0.1536, 0], ["Zn", "4b", 0.2476, 0.3283, 0.4979], ["Be", "2a", 0, 0.8273, 0.4966], ["O", "2a", 0, 0.1199, 0.6066], ["O", "2a", 0, 0.8229, 0.1689], ["O", "4b", 0.2231, 0.6817, 0.6047]], "relaxed_in": "r²SCAN", "starting_structure": "a calculated one from the Alexandria database"}, "values": {"gap_slope_with_pressure_meV_per_GPa": 15.5, "gap_slope_with_log_volume_eV": -2.56, "least_direct_gap_slope_with_log_volume_eV": -2.56, "hydrostatic_bulk_modulus_GPa": 166}, "ground_state": {"method": "r²SCAN", "program": "dft", "energy_above_hull_meV_per_atom": 23, "band_gap_eV": 2.22, "magnetic_order": "none"}, "notes_on_the_results": {"notes": ["With 2% less and more volume (steps of 0.02 in ln V), and the shape and atoms relaxed, the pressure changes by +3.45 and −3.17 GPa, which is a bulk modulus of 166 GPa. Each 1% of volume changes a by 0.36%, b by 0.34% and c by 0.30%.", "The r²SCAN gap changes by +51 meV when squeezed and by −51 meV when stretched, so dE/d ln V is −2.56 eV and dE/dP is 15.5 meV per GPa.", "The gap stays direct, so the least direct gap has nearly the same slope.", "The remaining notes are on the crystal's structure and ground state.", "Learned potentials relaxed some other structures of this formula and put them higher, and DFT didn't calculate them, so one may still be lower."]}, "run_times": {"this_property": ["r²SCAN relaxation in a fixed cell, 6 runs (16 atoms, 240 k-points): from 8 s (1 step) to 21 s (4 steps) on 16 vCPUs (AMD EPYC), summing to 96 s.", "r²SCAN single point with band energies, 3 runs (16 atoms, bands at 57 k-points): from 20 s (54 k-points) to 21 s (72 k-points) on 4 vCPUs (AMD EPYC), summing to 62 s.", "Together these used 30 vCPU-minutes."]}}